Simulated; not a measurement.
{"formula": "La2ZnCrO6", "space_group": "P-1", "property": "magnetic ground state among collinear orders", "method": {"name": "r²SCAN+U (U = 1 eV on Cr)", "program": "dft", "known_error": "On oxides and halides with a U in our tests, it told rightly whether a magnet has a net moment or is an antiferromagnet in 158 of 184, missed measured ordered moments by 0.3 μB on average, and gave an order to 10 of 11 that really have none. Its competing phases and elements may have used one too. Put on one zero, their energies agreed within 0.13 meV per atom in nine of ten, but about one magnetic run in fifty ended in another state."}, "notes": ["The moments are spins alone, and a site's is that within a sphere whose radius is about 0.4 of its atom's shortest bond.", "With a U, an order of the d orbitals can distort a crystal far more than it really does."], "caution": "Some of these results are doubtful; see the notes after them.", "values": {"magnetic_order": "antiferromagnetic", "kind_of_order_is_decided_in_this_method": false, "net_moment_μB_per_formula_unit": 0.0, "site_moments_μB": {"Cr": [1.67, -1.67]}, "list_of_orders": [{"order": "the ground state's order (spins opposed in all of the Cr–Cr pairs at 5.46 Å, half at 5.51 Å, all at 5.53 Å and none at 5.55 Å)", "energy_meV_per_magnetic_atom": -0.8}, {"order": "spins opposed in none of the Cr–Cr pairs at 5.46 Å, half at 5.51 Å, all at 5.53 Å and all at 5.55 Å", "energy_meV_per_magnetic_atom": -0.7}, {"order": "spins opposed in all of the Cr–Cr pairs at 5.46 Å, all at 5.51 Å, none at 5.53 Å and none at 5.55 Å", "energy_meV_per_magnetic_atom": -0.4}, {"order": "spins opposed in all of the Cr–Cr pairs at 5.46 Å, none at 5.51 Å, none at 5.53 Å and all at 5.55 Å", "energy_meV_per_magnetic_atom": -0.4}, {"order": "parallel spins", "energy_meV_per_magnetic_atom": 0}]}, "structure": {"cell": {"a": 5.457, "b": 5.508, "c": 5.512, "alpha": 60.28, "beta": 60.83, "gamma": 89.87}, "sites": [["La", "2i", 0.2424, 0.7419, 0.5067], ["Zn", "1a", 0, 0, 0], ["Cr", "1e", 0.5, 0.5, 0], ["O", "2i", 0.2102, 0.3031, 0.0087], ["O", "2i", 0.2218, 0.306, 0.4876], ["O", "2i", 0.3421, 0.817, 0.9246]], "relaxed_in": "r²SCAN+U (U = 1 eV on Cr)", "starting_structure": "a calculated one from the Alexandria database"}, "ground_state": {"method": "r²SCAN+U", "program": "dft", "energy_above_hull_meV_per_atom": 21}, "notes_on_the_results": {"notes": ["By their coarse meshes of k-points, the list's energies can be several meV off.", "The lowest orders that were compared lie within 1 meV per magnetic atom of each other, so in this method the crystal would order only below about 10 K, if at all, unless other pairs of spins couple more strongly.", "The crystal's relaxation began in space group R-3 with 10 atoms in the primitive cell, and didn't keep that symmetry.", "The magnetic order is undecided, since the lowest states are too close to rank with confidence. One of them has a net moment of 2.0 μB per formula unit, and the values are for another. Spins are opposed in all of the Cr–Cr pairs at 5.46 Å and in half at 5.51 Å. The spins form alternating (101) layers, 4.5 Å apart.", "This is the lowest state found from nine collinear starts. The list's distances and energies, per Cr, are from rougher runs with fewer k-points, on the structure relaxed from parallel spins. With the full k-points, and relaxed only where that promised a gain, this state lies 0.8 meV per Cr below parallel spins. Relaxing this order promised next to no gain, so its structure is the one to which the parallel start relaxed. The gap depends on the order: in r²SCAN+U and on the same k-points, another state, with a net moment of 2.0 μB per formula unit, has a gap that is 0.21 eV narrower. The list leaves out further states, from 0.0 up.", "The electrons with a U may settle in several states, and this is the lowest that a search found in this cell. The orbitals with a U have less symmetry than the starting structure, and the atoms were free to follow. A run that starts from free atoms' orbitals, with high parallel spins, ends instead in a metal. That lies 18 meV per atom above the lowest state that a search of the orbitals finds, with both on a starting guess that a learned potential had relaxed and DFT hadn't.", "In our tests on oxides of tetravalent or pentavalent Cr, so narrow a gap in r²SCAN with a U was typically a quarter of HSE06's. So it may be several times too narrow, though the only one that we could set against measurement was too wide."]}}